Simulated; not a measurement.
{"formula": "TaV5Ga6", "space_group": "P2/m", "property": "electric field gradients and quadrupole couplings", "method": {"name": "r²SCAN", "program": "dft", "known_error": "In our tests on 74 crystals, none a known magnet or with a U, 83 quadrupole couplings lay typically 10% from the measured ones, but small ones can be far off, and in four salts with nearly degenerate d orbitals Fe's Mössbauer splittings were mostly 1.6 to 3 times too large."}, "notes": ["The gradients are for atoms at rest. Vzz is the tensor's principal value of largest size. A coupling is the size of eQVzz/h, for the isotope's tabulated quadrupole moment Q (Stone, IAEA, INDC(NDS)-0833, 2021). A site's number counts its element's sites in the structure's order.", "Spin–orbit coupling is left out, which can move the gradients at and beside Ta. In our tests it moved some heavy elements' by next to nothing, and Bi's in Bi₂Se₃ by over half.", "The gradients are those of the magnetic state, whose order, uneven filling of the orbitals or slight distortion can give a site a gradient or an asymmetry that the structure's symmetry forbids. Where it makes a site's atoms differ, the largest is given. An NQR line leaves out the hyperfine field of that order, which would split it.", "The remaining notes are on the crystal's structure and ground state.", "r²SCAN can give a metal moments that are too large, or that the real one lacks, and can choose the wrong order.", "r²SCAN's large moments on V made several metals' volumes over 5% too large in our tests."], "structure": {"cell": {"a": 4.782, "b": 5.471, "c": 6.723, "beta": 90.78}, "sites": [["Ta", "1a", 0, 0, 0], ["V", "1b", 0, 0.5, 0], ["V", "2m", 0.3376, 0, 0.3331], ["V", "2n", 0.3249, 0.5, 0.3308], ["Ga", "2j", 0.5, 0.2562, 0], ["Ga", "4o", 0.1711, 0.2522, 0.6629]], "relaxed_in": "r²SCAN", "starting_structure": "a calculated one from the Alexandria database"}, "values": {"sites": {"Ta": {"Vzz_1e21_V_per_m2": 14.9, "asymmetry": 0.22, "isotope": "181Ta", "quadrupole_coupling_size_MHz": 1140, "highest_NQR_line_MHz": 243}, "V1": {"Vzz_1e21_V_per_m2": 3.44, "asymmetry": 0.55, "isotope": "51V", "quadrupole_coupling_size_MHz": 4.33, "highest_NQR_line_MHz": 0.898}, "V2": {"Vzz_1e21_V_per_m2": 2.96, "asymmetry": 0.39, "isotope": "51V", "quadrupole_coupling_size_MHz": 3.73, "highest_NQR_line_MHz": 0.786}, "V3": {"Vzz_1e21_V_per_m2": 1.47, "asymmetry": 0.17, "isotope": "51V", "quadrupole_coupling_size_MHz": 1.84, "highest_NQR_line_MHz": 0.394}, "Ga1": {"Vzz_1e21_V_per_m2": -7.86, "asymmetry": 0.08, "Vzz_axis": "at 90° to its shortest bond (to Ga)", "isotope": "69Ga", "quadrupole_coupling_size_MHz": 32.5, "highest_NQR_line_MHz": 16.3}, "Ga2": {"Vzz_1e21_V_per_m2": -7.04, "asymmetry": 0.24, "Vzz_axis": "at 86° to its shortest bond (to Ga)", "isotope": "69Ga", "quadrupole_coupling_size_MHz": 29.1, "highest_NQR_line_MHz": 14.7}}}, "ground_state": {"method": "r²SCAN", "program": "dft", "energy_above_hull_meV_per_atom": 53, "magnetic_order": "antiferromagnetic"}, "notes_on_the_results": {"notes": ["By Löwdin's projections, Ga1's p orbital along the axis of Vzz holds 0.98 electrons, and the two across it 0.76 each on average; Ga2's p orbital along the axis of Vzz holds 0.98 electrons, and the two across it 0.77 each on average. These counts move charge from anions to cations, so they compare only between sites with like neighbours, and to about 0.03 electron. In our tests such counts followed large changes of a gradient, but not always those of about 10%.", "At Ta, V1, V2 and V3, a coarser mesh of k-points may change the gradient by up to a quarter, or by 0.04 × 10²¹ V/m² where it is small."]}, "run_times": {"this_property": ["r²SCAN single point with electric field gradients, 2 runs (24 atoms, spin-polarised): 81 s (270 k-points) and 3.4 min (540 k-points) on 16 vCPUs.", "r²SCAN single point (24 atoms, 270 k-points, spin-polarised): 2.1 min on 16 vCPUs (AMD EPYC).", "Together these used 1.8 vCPU-hours."]}}